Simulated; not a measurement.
{"formula": "Sr3Ga2N4", "space_group": "Pnna", "property": "Seebeck coefficient against doping and temperature", "of": {"carriers": "holes"}, "method": {"name": "Boltzmann equation at a constant relaxation time, on r²SCAN's bands with spin–orbit coupling", "program": "The DFT code and BoltzTraP2 26.3.1", "known_error": "In our only tests with gaps over 1 eV in r²SCAN, on three oxides and TiCoSb, whose gaps reach 2.2 eV, it fell short of all 14 measured coefficients, typically by a third. Our checks add no k-points between the lines that a note describes, so a value can occasionally be off by several times what they show, above all where many bands cross near an edge, as in a supercell."}, "notes": ["Each mass is that of one parabolic band with as many holes and the same conductivity or Seebeck coefficient.", "The values without an axis are for grains of all orientations side by side.", "While one sign of carrier conducts, the coefficient depends on how the relaxation time changes with energy, and not on its length. The second set of values has scattering in proportion to the density of states, which in doped crystals missed measurements by more, nearly always falling short, and sometimes had the wrong sign.", "Doping only moves the Fermi level in the static crystal's bands, which is crude at 10²¹ per cm³. Phonon drag and polarons are left out, and whether the crystal can be so doped or so heated isn't calculated.", "The remaining notes are on the crystal's structure and ground state.", "The gap in r²SCAN is typically 20 to 30% too narrow, by our tests."], "caution": "Some of these results are doubtful; see the notes after them.", "values": {"net_doping_per_cm3": [1e+18, 1e+19, 1e+20, 1e+21], "seebeck_coefficient_microvolt_per_K": {"300 K": [755, 557, 359, 165], "600 K": [814, 616, 417, 219], "900 K": [845, 647, 448, 250]}, "seebeck_coefficient_with_scattering_by_density_of_states_microvolt_per_K": {"300 K": [722, 524, 327, 142], "600 K": [804, 606, 408, 213], "900 K": [843, 645, 447, 250]}, "seebeck_coefficient_by_axis_microvolt_per_K": {"a": {"300 K": [763, 564, 367, 178], "600 K": [829, 631, 432, 235], "900 K": [858, 659, 461, 262]}, "b": {"300 K": [null, null, null, null], "600 K": [null, null, null, null], "900 K": [null, null, null, null]}, "c": {"300 K": [767, 569, 370, 174], "600 K": [819, 620, 422, 223], "900 K": [844, 646, 448, 248]}}, "conductivity_over_relaxation_time_1e18_per_ohm_m_s": {"300 K": [0.006, 0.06, 0.59, 5.2], "600 K": [0.004, 0.04, 0.4, 3.7], "900 K": [0.0031, 0.031, 0.31, 2.9]}, "conductivity_over_relaxation_time_by_axis_1e18_per_ohm_m_s": {"a": {"300 K": [0.004, 0.04, 0.39, 3.5], "600 K": [0.0029, 0.029, 0.29, 2.8], "900 K": [0.0024, 0.024, 0.24, 2.3]}, "b": {"300 K": [null, null, null, null], "600 K": [null, null, null, null], "900 K": [null, null, null, null]}, "c": {"300 K": [0.0066, 0.066, 0.66, 6.0], "600 K": [0.0047, 0.047, 0.47, 4.4], "900 K": [0.0037, 0.037, 0.37, 3.5]}}, "fermi_level_below_the_valence_band_top_eV": {"300 K": [-0.18, -0.12, -0.06, 0.01], "600 K": [-0.4, -0.28, -0.16, -0.04], "900 K": [-0.64, -0.46, -0.28, -0.1]}, "conductivity_mass_in_electron_masses": {"300 K": [4.7, 4.7, 4.7, 5.4], "600 K": [7.0, 7.1, 7.1, 7.6], "900 K": [9.1, 9.1, 9.2, 9.6]}, "seebeck_mass_in_electron_masses": {"300 K": [7.6, 7.6, 7.5, 7.0], "600 K": [6.0, 6.0, 5.9, 5.7], "900 K": [5.1, 5.1, 5.1, 4.9]}, "highest_power_factor_over_relaxation_time_1e10_W_per_m_K2_s": {"300 K": 14, "600 K": 18, "900 K": 18}, "doping_at_that_power_factor_per_cm3": {"300 K": 8e+20, "600 K": 1e+21, "900 K": 1e+21}, "seebeck_coefficient_at_that_power_factor_microvolt_per_K": {"300 K": 184, "600 K": 219, "900 K": 250}, "gap_of_these_bands_eV": 2.15}, "structure": {"cell": {"a": 5.943, "b": 10.257, "c": 9.535}, "sites": [["Sr", "4c", 0.25, 0, 0.0959], ["Sr", "8e", 0.1093, 0.1545, 0.4126], ["Ga", "4c", 0.25, 0, 0.7704], ["Ga", "4d", 0.6612, 0.25, 0.25], ["N", "8e", 0.0079, 0.0955, 0.6684], ["N", "8e", 0.1254, 0.6469, 0.6245]], "relaxed_in": "r²SCAN", "starting_structure": "a measured one from the Crystallography Open Database"}, "ground_state": {"method": "r²SCAN", "program": "dft", "energy_above_hull_meV_per_atom": 0, "magnetic_order": "none"}, "notes_on_the_results": {"notes": ["The bands have a gap of 2.15 eV, against a gap of 2.15 eV without spin–orbit coupling.", "Within 0.3 eV of their top, the valence bands have maxima at a point near k = (0.2, 0.31, 0.5) (4 valleys), at Γ (one valley), at the zone-boundary point k = (0, 0.5, 0) (one valley, shared by 2 bands), at the zone-boundary point k = (0.5, 0.5, 0.5) (one valley, 0.03 eV lower) and further off at other points. Here k is in the reciprocal axes of the conventional cell. Valleys with a barrier of under 15 meV between them count as one. Where two bands cross, the interpolation can make the crossing look like a valley.", "The sums count the calculated bands' states within 1.2 eV of the band edges, with BoltzTraP2's limit on the Fermi function's argument (fd._FD_XMAX) set to 60. For the second set, our script finds the mean squared velocity at each energy in bins of 0.005 meV, on up to eight randomly shifted k-meshes.", "BoltzTraP2 interpolated the bands from 274 k-points that symmetry leaves distinct, and misses further points near the edges by about 2 meV. The crystal's lattice planes lie up to 10.3 Å apart, so each k-point near a band edge was put on a line of 12 across the zone, at right angles to those planes. As a check, the sums were repeated with lines of half as many, and with a Fourier series that is smoother from one line to the next, each time with other random shifts. That changes the given tables of Seebeck coefficients and conductivities by 3% or less, with a coefficient's size taken as at least 86 μV/K and at most 500. Any that it changes by over 5%, or doesn't give, is null, as is an axis's coefficient wherever its conductivity is. So is any mass or power factor that rests on one, or itself changes by over 10%, or whose best doping isn't settled.", "The highest power factor is sought among the dopings of 10¹⁷ to 10²¹ per cm³ that give the coefficient the carriers' own sign, and leave the Fermi level within 0.5 eV of the gap. At 600 and 900 K it is still rising at one of those limits.", "The remaining notes are on the crystal's structure and ground state.", "Learned potentials relaxed some other structures of this formula and put them higher, and DFT didn't calculate them, so one may still be lower."]}, "run_times": {"this_property": ["r²SCAN+SOC single point with band energies, 4 runs (36 atoms, 16 k-points): from 68 s (bands at 20 k-points) to 8.3 min (bands at 88 k-points) on 16 vCPUs, summing to 16 min.", "r²SCAN+SOC single point with band energies (36 atoms, 16 k-points, bands at 87 k-points): 7 s on one H100 GPU.", "BoltzTraP2, band interpolation and Boltzmann transport, 3 runs (36 atoms, 24 bands): from 17 s (188 irreducible k-points) to 19 s (274 irreducible k-points) on 4 vCPUs (Intel Xeon), summing to 55 s.", "BoltzTraP2, band interpolation and search for valleys (36 atoms, 24 bands, 104 irreducible k-points): 5 s on 4 vCPUs (AMD EPYC).", "Together these used 4.4 vCPU-hours and 7 s of an H100."]}}